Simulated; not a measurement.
{"formula": "Ti6PdIn", "space_group": "Pm-3", "property": "plasma frequency and Fermi velocity", "method": {"name": "r²SCAN", "program": "The DFT code and BoltzTraP2 26.3.1", "known_error": "In our tests on 28 metals, its plasma frequencies missed the measured ones by 13% in the median and were mostly too high, most of all in the magnets Fe and FeSn, at 1.7 and 2.6 times the measured."}, "notes": ["BoltzTraP2 interpolated the bands from 980 irreducible k-points. The sums over the Fermi surface are at 300 K, without spin–orbit coupling, averaged over magnetic domains. The plasma frequency is Drude's, unscreened. All electrons are taken to have one mean free path λ, which isn't calculated. Correlations that make electrons heavier are left out.", "These are the figures of the magnetic order that is given, and can change much with that order."], "caution": "The crystal's structure or ground state is in some doubt; see the notes after the results.", "values": {"plasma_frequency_eV": 2.0, "rms_fermi_velocity_1e5_m_per_s": 1.63, "resistivity_times_mean_free_path_1e-16_ohm_m2": 21.5}, "structure": {"cell": {"a": 5.143}, "sites": [["Ti", "6f", 0.2402, 0, 0.5], ["Pd", "1a", 0, 0, 0], ["In", "1b", 0.5, 0.5, 0.5]], "relaxed_in": "r²SCAN", "starting_structure": "a calculated one from the Open Quantum Materials Database"}, "ground_state": {"method": "r²SCAN", "program": "dft", "energy_above_hull_meV_per_atom": 24, "magnetic_order": "antiferromagnetic"}, "notes_on_the_results": {"notes": ["On their own k-mesh, these sums have 0.98 states per eV and atom at the Fermi level.", "The remaining notes are on the crystal's structure and ground state.", "DFT often gives a metal weak moments that the real one lacks, so this one's may not be real."]}, "run_times": {"this_property": ["r²SCAN single point with band energies, 8 runs (16 atoms, 7×7×7 k-mesh, spin-polarised): from 40 s (bands at 56 k-points) to 1.7 min (bands at 490 k-points) on 16 vCPUs (AMD EPYC), summing to 9.2 min.", "BoltzTraP2, band interpolation and Boltzmann transport, 4 runs (16 atoms): from 7 s (20 bands, 56 irreducible k-points) to 13 s (24 bands, 980 irreducible k-points) on 4 vCPUs (AMD EPYC), summing to 37 s.", "Together these used 2.5 vCPU-hours."]}}